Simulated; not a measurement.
{"material": "amorphous SiO₂/largely crystalline HfO₂ with an oxide layer of 50% Ga and 50% Ta", "family": "dipole layers between amorphous silica and largely crystalline hafnia", "design": {"dopant": "Ta", "codopant": "Ga", "share": 50}, "added_cations_1e14_per_cm2": {"Ga": 3.63, "Ta": 3.63}, "method": "Learned potentials made this structure. NEP89 quenched the two films, and PET-MAD relaxed them, and then, with every mass set to 25 u, melted the middle of the stack at 5000 K, held it at 3200 K for 4.5 ps, cooled it to 1400 K in 9 ps and then to 100 K, and relaxed it. r²SCAN at 500 eV (PAW, Γ point, dipole correction) then relaxed it for up to 12 steps, towards 0.12 eV/Å. Atoms tagged 0 stayed where the potentials put them, and those tagged 2 moved as one body. The undoped stacks' and crystalline oxides' values were calculated beforehand in the DFT code, with the same PAW files. A threshold shift is the vacuum step of a blank, which is the same stack with a layer of HfO₂, less this stack's.", "check_against_measurements": "This method missed its check: for six elements, differences between mean shifts were 0.32 V off, where 0.25 was allowed and predicting no change gives 0.44. That supports a large change's direction, and not its size. The other quantities are unchecked. No measured shift was compared for Ga.", "limits": "There is no silicon channel, gate metal or fixed charge, and the layer was put at the interface by hand. The potentials have no explicit long-range electrostatics. PET-MAD's energies favour large dipoles more than r²SCAN's do, so it probably exaggerates differences between layers. The slab's free faces can set its gap. The melt's height is fixed by an assumed volume for each oxide, which the added thickness mostly repeats.", "note": "This is one small glass. Its step scatters from glass to glass by 0.6 to 1.2 V, depending on the layer, so only the mean of many is a prediction. A state's shares are as the DFT code divides it among the atoms, and another division would give other shares.", "zero_of_the_shifts": "The blank only adds HfO₂ to HfO₂, which should shift nothing, yet its vacuum step lies 0.26 ± 0.05 V from that of the stack with no layer, for an unknown cause. So the zero of these shifts is unsure by about that much, and those from the blank were mostly more negative than the measured ones.", "threshold_shift_of_all_cells_V": {"mean": 0.022, "standard_error": 0.058, "cells": 127, "mean_from_the_stack_with_no_layer": 0.29}, "r2SCAN": {"vacuum_step_hafnia_less_silica_eV": -1.43, "slab_gap_eV": 4.092, "highest_filled_state_shares": {"O": 0.95, "Si": 0.0, "Hf": 0.05, "Ta": 0.0, "Ga": 0.0}, "lowest_empty_state_shares": {"O": 0.35, "Si": 0.01, "Hf": 0.05, "Ta": 0.58, "Ga": 0.01}, "threshold_shift_V": -0.466, "largest_force_left_eV_per_angstrom": 0.042, "dopants": {"Ga": {"effective_coordination_number": 4.13, "oxygen_bond_angstrom": 1.863, "share_of_its_oxygens_on_Si": 0.53, "share_of_its_oxygens_on_Hf": 0.35}, "Ta": {"effective_coordination_number": 5.05, "oxygen_bond_angstrom": 1.933, "share_of_its_oxygens_on_Si": 0.35, "share_of_its_oxygens_on_Hf": 0.35}}, "Si_O_Si_bridges": 40, "oxygens_on_one_Si": 16, "O_O_bonds": 0}, "structure_from_the_learned_potentials": {"cell_angstrom": [10.5, 10.5, 29.0], "elements": "O O O O Si Si O Si Si Si Si O O Si O O O O Si O O O Si O O O Si Si O Si Si Si Si O O O O Si O O O Si O Si O O O O Si O O O O O O Si Si O Si O O O O O Si O O O O Si O O Hf O O O O O O O O O O O O O O Hf O Hf O Hf O O Hf O O O O O Hf Hf O Hf O O O O O Hf O Hf Hf Hf O Hf O Hf O Hf O O O O O O Hf Hf Hf O Hf O O O Hf Hf Hf O O O O Hf Hf O O Ta Ga Ga Ta O O O O O O O O Ta Ga O O O O O O O Ta Ga", "tags": "111001101011111101001001001001000101011101111011100000110100111010100101112111121122211222112212121121212222222112221212121211122212112121121112111111111111111111111111", "positions_angstrom": [[1.531, 3.826, 11.094], [1.426, 8.839, 11.743], [9.372, 8.672, 11.896], [1.158, 9.436, 7.365], [10.282, 9.322, 8.171], [5.778, 6.298, 12.807], [9.761, 3.09, 12.12], [3.871, 9.848, 6.679], [6.643, 3.586, 13.725], [7.702, 5.45, 6.63], [4.061, 0.11, 9.535], [3.504, 7.188, 10.509], [0.669, 6.464, 10.88], [6.333, 0.486, 16.295], [5.12, 1.07, 12.245], [2.163, 4.505, 14.316], [6.388, 6.367, 6.431], [0.74, 1.141, 11.291], [8.786, 3.986, 9.023], [4.925, 8.612, 6.509], [10.227, 4.59, 9.359], [4.45, 1.598, 9.0], [5.206, 7.167, 7.192], [7.328, 2.479, 12.794], [5.641, 7.363, 8.757], [8.546, 9.056, 5.591], [5.487, 10.044, 11.954], [4.771, 2.083, 7.487], [7.656, 3.997, 5.896], [1.125, 5.029, 10.037], [1.164, 9.407, 5.753], [3.706, 4.853, 8.087], [9.131, 0.048, 5.994], [4.729, 5.071, 9.375], [3.899, 6.18, 7.152], [8.04, 3.262, 10.285], [9.299, 10.493, 7.624], [8.407, 2.369, 11.61], [10.344, 3.351, 15.323], [6.316, 4.802, 12.739], [9.624, 7.906, 7.71], [1.272, 10.218, 10.777], [0.245, 7.112, 13.439], [8.515, 9.989, 12.499], [5.258, 9.862, 10.342], [0.422, 7.996, 5.345], [2.797, 0.085, 10.52], [5.93, 6.805, 11.28], [4.938, 6.593, 10.0], [3.931, 3.467, 7.255], [6.352, 2.299, 7.355], [4.395, 0.877, 6.444], [0.125, 0.099, 5.287], [2.744, 9.601, 5.494], [8.959, 10.448, 14.002], [0.794, 2.631, 11.961], [9.46, 7.758, 6.075], [4.401, 9.105, 12.823], [7.792, 2.586, 6.701], [8.871, 6.288, 5.855], [6.552, 7.119, 13.974], [3.005, 0.618, 14.127], [6.948, 9.554, 12.427], [8.246, 1.367, 5.712], [1.424, 3.182, 14.83], [8.867, 2.793, 7.913], [7.757, 4.109, 14.786], [2.251, 5.004, 8.786], [7.91, 5.144, 8.236], [0.192, 7.69, 11.933], [3.472, 9.816, 8.267], [0.231, 9.619, 9.686], [2.158, 2.669, 18.072], [3.234, 7.8, 18.186], [1.634, 9.449, 23.71], [4.745, 8.406, 15.73], [8.403, 7.743, 18.371], [8.594, 2.521, 19.974], [5.891, 7.315, 17.844], [6.876, 5.95, 23.713], [3.344, 9.485, 20.04], [0.859, 4.329, 17.933], [1.948, 7.698, 21.893], [9.692, 9.454, 23.66], [9.688, 5.958, 23.667], [9.939, 8.71, 15.707], [0.163, 0.238, 17.497], [5.729, 0.701, 23.281], [4.479, 4.208, 21.7], [8.321, 5.954, 22.191], [5.814, 9.484, 19.435], [4.661, 7.716, 19.566], [4.479, 0.701, 21.695], [7.204, 4.203, 21.897], [7.281, 5.925, 18.521], [7.203, 0.702, 21.897], [3.325, 5.954, 20.001], [4.435, 5.961, 23.658], [8.648, 5.781, 20.018], [5.841, 5.983, 19.951], [5.733, 4.202, 23.284], [4.515, 0.698, 19.526], [7.203, 7.702, 21.899], [4.721, 4.208, 19.607], [1.952, 0.701, 21.893], [9.731, 0.702, 21.707], [9.69, 2.452, 23.662], [6.878, 9.452, 23.713], [1.949, 4.205, 21.887], [3.067, 9.45, 22.177], [4.436, 9.453, 23.65], [9.909, 0.628, 19.521], [1.937, 9.419, 18.186], [0.486, 0.7, 23.288], [9.73, 4.205, 21.708], [5.728, 7.702, 23.285], [2.98, 0.706, 18.129], [0.487, 4.201, 23.288], [7.212, 9.564, 16.53], [0.484, 7.699, 23.291], [0.722, 7.652, 17.911], [1.633, 5.947, 23.711], [0.634, 9.478, 19.757], [1.633, 2.454, 23.704], [2.047, 9.228, 16.054], [3.337, 2.507, 19.964], [7.219, 2.403, 18.406], [3.069, 5.952, 22.179], [8.319, 9.452, 22.189], [4.436, 2.453, 23.649], [10.075, 4.166, 19.562], [6.877, 2.452, 23.708], [8.636, 9.455, 20.139], [5.237, 0.292, 15.136], [8.321, 2.452, 22.187], [9.994, 7.7, 19.6], [3.068, 2.454, 22.175], [5.847, 2.329, 19.848], [8.293, 0.554, 18.272], [9.731, 7.699, 21.707], [0.636, 5.956, 19.815], [2.068, 6.024, 18.281], [9.146, 10.481, 16.059], [4.478, 7.701, 21.697], [5.274, 3.096, 14.418], [3.471, 9.459, 14.802], [3.226, 7.772, 12.201], [4.537, 1.574, 13.868], [0.818, 7.546, 15.261], [2.439, 8.03, 13.96], [5.68, 1.043, 17.691], [2.238, 6.449, 16.119], [8.739, 4.057, 17.839], [4.145, 6.303, 13.162], [3.4, 4.294, 18.054], [7.66, 6.058, 16.455], [10.179, 6.038, 15.713], [9.088, 4.599, 15.98], [7.442, 9.325, 18.608], [7.559, 1.551, 16.082], [6.219, 4.172, 18.16], [1.368, 2.366, 13.429], [2.134, 2.475, 16.085], [4.977, 5.613, 15.712], [0.607, 2.32, 19.447], [8.604, 0.756, 11.434], [6.073, 7.055, 15.865], [3.38, 5.67, 14.835]]}, "structure_after_r2SCAN": {"cell_angstrom": [10.5, 10.5, 29.0], "elements": "O O O O Si Si O Si Si Si Si O O Si O O O O Si O O O Si O O O Si Si O Si Si Si Si O O O O Si O O O Si O Si O O O O Si O O O O O O Si Si O Si O O O O O Si O O O O Si O O Hf O O O O O O O O O O O O O O Hf O Hf O Hf O O Hf O O O O O Hf Hf O Hf O O O O O Hf O Hf Hf Hf O Hf O Hf O Hf O O O O O O Hf Hf Hf O Hf O O O Hf Hf Hf O O O O Hf Hf O O Ta Ga Ga Ta O O O O O O O O Ta Ga O O O O O O O Ta Ga", "tags": "111001101011111101001001001001000101011101111011100000110100111010100101112111121122211222112212121121212222222112221212121211122212112121121112111111111111111111111111", "positions_angstrom": [[1.589, 3.8, 11.046], [1.504, 8.801, 11.721], [9.45, 8.556, 11.86], [1.158, 9.436, 7.365], [10.282, 9.322, 8.171], [6.004, 6.214, 12.694], [9.872, 2.982, 12.099], [3.871, 9.848, 6.679], [6.857, 3.515, 13.628], [7.702, 5.45, 6.63], [4.127, 0.088, 9.519], [3.582, 7.113, 10.499], [0.732, 6.423, 10.854], [6.699, 0.369, 16.097], [5.206, 1.036, 12.134], [2.496, 4.312, 14.146], [6.388, 6.367, 6.431], [0.845, 1.122, 11.106], [8.786, 3.986, 9.023], [4.925, 8.612, 6.509], [10.232, 4.577, 9.356], [4.45, 1.598, 9.0], [5.206, 7.167, 7.192], [7.439, 2.324, 12.73], [5.641, 7.363, 8.757], [8.546, 9.056, 5.591], [5.628, 10.026, 11.845], [4.771, 2.083, 7.487], [7.656, 3.997, 5.896], [1.139, 5.007, 10.021], [1.164, 9.407, 5.753], [3.706, 4.853, 8.087], [9.131, 0.048, 5.994], [4.769, 5.024, 9.34], [3.899, 6.18, 7.152], [8.097, 3.227, 10.291], [9.299, 10.493, 7.624], [8.526, 2.271, 11.548], [10.65, 3.203, 15.186], [6.552, 4.722, 12.62], [9.624, 7.906, 7.71], [1.366, 10.149, 10.73], [0.461, 7.043, 13.41], [8.659, 9.923, 12.408], [5.388, 9.85, 10.238], [0.422, 7.996, 5.345], [2.921, -0.028, 10.561], [6.08, 6.726, 11.171], [5.006, 6.528, 9.97], [3.931, 3.467, 7.255], [6.352, 2.299, 7.355], [4.395, 0.877, 6.444], [0.125, 0.099, 5.287], [2.744, 9.601, 5.494], [9.188, 10.388, 13.876], [0.907, 2.555, 11.866], [9.46, 7.758, 6.075], [4.581, 9.036, 12.714], [7.792, 2.586, 6.701], [8.871, 6.288, 5.855], [6.833, 7.058, 13.802], [3.278, 0.551, 14.142], [7.078, 9.548, 12.352], [8.246, 1.367, 5.712], [1.717, 3.019, 14.678], [8.867, 2.793, 7.913], [8.047, 4.0, 14.605], [2.251, 5.004, 8.786], [7.91, 5.144, 8.236], [0.303, 7.634, 11.922], [3.472, 9.816, 8.267], [0.287, 9.556, 9.676], [2.545, 2.484, 17.899], [3.621, 7.623, 18.02], [2.082, 9.278, 23.499], [5.102, 8.358, 15.622], [8.802, 7.587, 18.168], [9.017, 2.352, 19.746], [6.291, 7.2, 17.681], [7.325, 5.78, 23.501], [3.769, 9.323, 19.835], [1.263, 4.148, 17.763], [2.397, 7.528, 21.682], [10.14, 9.283, 23.449], [10.136, 5.787, 23.456], [10.27, 8.646, 15.601], [0.585, 0.173, 17.337], [6.177, 0.53, 23.07], [4.927, 4.037, 21.489], [8.769, 5.784, 21.979], [6.235, 9.331, 19.25], [5.075, 7.556, 19.371], [4.927, 0.53, 21.484], [7.653, 4.032, 21.686], [7.678, 5.779, 18.33], [7.652, 0.532, 21.685], [3.757, 5.77, 19.792], [4.883, 5.79, 23.447], [9.068, 5.622, 19.804], [6.263, 5.824, 19.758], [6.181, 4.032, 23.073], [4.943, 0.539, 19.323], [7.651, 7.532, 21.688], [5.13, 4.042, 19.391], [2.4, 0.53, 21.682], [10.179, 0.532, 21.495], [10.139, 2.282, 23.45], [7.326, 9.282, 23.501], [2.398, 4.034, 21.676], [3.515, 9.28, 21.965], [4.884, 9.283, 23.438], [10.324, 0.481, 19.316], [2.366, 9.261, 18.036], [0.934, 0.53, 23.076], [10.178, 4.034, 21.496], [6.177, 7.531, 23.074], [3.4, 0.535, 17.931], [0.935, 4.031, 23.077], [7.578, 9.454, 16.32], [0.932, 7.529, 23.08], [1.104, 7.498, 17.664], [2.081, 5.777, 23.5], [1.04, 9.308, 19.563], [2.082, 2.284, 23.493], [2.4, 9.076, 15.948], [3.764, 2.339, 19.757], [7.62, 2.254, 18.187], [3.518, 5.782, 21.968], [8.767, 9.282, 21.978], [4.884, 2.283, 23.438], [10.49, 4.008, 19.363], [7.326, 2.282, 23.497], [9.05, 9.3, 19.921], [5.599, 0.22, 14.937], [8.769, 2.282, 21.976], [10.401, 7.541, 19.382], [3.516, 2.283, 21.963], [6.272, 2.168, 19.641], [8.706, 0.388, 18.049], [10.18, 7.529, 21.495], [1.056, 5.815, 19.607], [2.478, 5.839, 18.084], [9.525, 10.423, 15.916], [4.926, 7.53, 21.486], [5.485, 3.078, 14.358], [3.806, 9.373, 14.681], [3.371, 7.688, 12.171], [4.768, 1.544, 13.798], [1.142, 7.445, 15.218], [2.671, 7.962, 13.884], [6.056, 0.883, 17.508], [2.6, 6.274, 15.966], [9.124, 3.932, 17.645], [4.389, 6.214, 13.086], [3.798, 4.112, 17.844], [7.999, 5.95, 16.252], [10.534, 5.893, 15.628], [9.396, 4.481, 15.794], [7.846, 9.172, 18.396], [7.9, 1.479, 15.945], [6.619, 4.021, 17.958], [1.568, 2.202, 13.281], [2.454, 2.32, 15.916], [5.326, 5.545, 15.578], [1.032, 2.166, 19.306], [8.75, 0.671, 11.32], [6.421, 6.985, 15.7], [3.716, 5.453, 14.719]]}, "run_times": ["melt and quench of 2 cells with the learned potential PET-MAD, 64 runs (168 atoms): 1,980 to 5,431 s each on 4 vCPUs (AMD EPYC, Intel Xeon).", "r²SCAN relaxation, 128 runs (168 atoms): 87 to 1,129 s each on 16 vCPUs (AMD EPYC, Intel Xeon).", "HSE06 single point, 4 runs (168 atoms): 411 to 964 s each on 16 vCPUs (AMD EPYC, Intel Xeon)."]}